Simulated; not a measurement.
{"formula": "Cu2CrF6", "space_group": "Pnnm", "property": "magnetic ground state among collinear orders", "method": {"name": "r²SCAN+U (U = 3 eV on Cu and 1 eV on Cr)", "program": "dft", "known_error": "On oxides and halides with a U in our tests, it told rightly whether a magnet has a net moment or is an antiferromagnet in 158 of 184, missed measured ordered moments by 0.3 μB on average, and gave an order to 10 of 11 that really have none. Its competing phases and elements may have used any of our builds. Put on one zero, their energies agreed within 0.13 meV per atom in nine of ten, but about one magnetic run in fifty ended in another state."}, "notes": ["The moments are spins alone, and a site's is that within a sphere whose radius is about 0.4 of its atom's shortest bond.", "A label such as F1 counts that element's sites, in the structure's order.", "The polarisation is averaged over about 0.1 eV."], "caution": "Some of these results are doubtful; see the notes after them.", "values": {"magnetic_order": "ferrimagnetic", "kind_of_order_is_decided_in_this_method": false, "net_moment_μB_per_formula_unit": 2.0, "magnetisation_T": 0.2, "site_moments_μB": {"Cu": -0.43, "Cr": 2.42, "F1": -0.03}, "spin_polarisation_at_fermi_level_percent": 100, "whole_band_gap_of_the_insulating_spin_eV": 4.52, "list_of_orders": [{"order": "the ground state's order (spins opposed in all of the Cr–Cu pairs at 3.19 Å, all at 3.60 Å and none of the Cu–Cu pairs at 5.36 Å)", "energy_meV_per_magnetic_atom": -11.3}, {"order": "spins opposed in all of the Cr–Cu pairs at 3.19 Å, half at 3.60 Å and all of the Cu–Cu pairs at 5.36 Å", "energy_meV_per_magnetic_atom": -8.8}, {"order": "spins opposed in all of the Cr–Cu pairs at 3.19 Å, half at 3.60 Å and none of the Cu–Cu pairs at 5.36 Å", "energy_meV_per_magnetic_atom": -8.4}, {"order": "parallel spins", "energy_meV_per_magnetic_atom": 0}]}, "structure": {"cell": {"a": 4.821, "b": 5.48, "c": 8.614}, "sites": [["Cu", "4e", 0, 0, 0.1891], ["Cr", "2c", 0, 0.5, 0], ["F", "4g", 0.1766, 0.1833, 0], ["F", "8h", 0.234, 0.6343, 0.1577]], "relaxed_in": "r²SCAN+U (U = 3 eV on Cu and 1 eV on Cr)", "starting_structure": "a calculated one from the Alexandria database"}, "ground_state": {"method": "r²SCAN+U", "program": "dft", "energy_above_hull_meV_per_atom": 75}, "notes_on_the_results": {"notes": ["By their coarse meshes of k-points, the list's energies can be several meV off.", "The lowest calculated mixture of competing phases rests on the fitted energy of Cu, with which that metal's compounds are usually off by 0.1 eV for each of its atoms, and seldom by over 0.3. Alloys and other metal-rich compounds of Cu are left out in r²SCAN+U, and one of them might lower the mixture.", "The magnetic order is undecided, since the lowest states are too close to rank with confidence. One of them has opposed spins and no net moment, and the values are for another. Spins are opposed in all of the Cr–Cu pairs at 3.19 Å and in none of the Cu–Cu pairs at 3.26 Å.", "This is the lowest state found from 25 collinear starts. The list's distances and energies, per Cu or Cr atom, are from rougher runs with fewer k-points, on the structure relaxed from parallel spins. With the full k-points, and relaxed only where that promised a gain, this state lies 11.3 meV per Cu or Cr atom below parallel spins. Relaxing this order promised next to no gain, so its structure is the one to which the parallel start relaxed. The list leaves out further states, from −7.2 up.", "The electrons with a U may settle in several states, and this is the lowest that a search found in this cell.", "It is a half-metal, with its gap in the minority spin.", "The crystal comes out as a metal with its U, which suits insulators: a U favours moments, and an order of charges or orbitals that would open a gap can be missed."]}}